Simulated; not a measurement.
{"material": "amorphous B₅₅Si₂₄N₂₁ at 2.446 g/cm³", "nominal_atomic_percent": {"B": 55.0, "N": 21.0, "Si": 24.0}, "how_its_cells_were_made": "Learned potentials (NEPs) cooled 6 melts of about 100 atoms (starting temperature 3100 to 3600 K) at 6.8 to 29 K/ps, at the stated density. Of several coolings of each, the amorphous one of lowest energy was annealed by the learned potential PET-MAD. The amorphous ones were 6 from NEP89. VASP, in r²SCAN+rVV10 without spin, then relaxed each glass's atoms at 0 K. Springs hindered gas molecules from forming while it was hot. The density is an input. So fast a quench leaves far more dangling bonds than a real film has, and the composition may really crystallise or unmix.", "caution": "Some of these results are doubtful; see the notes after them.", "cell": "Number 6 of 6. One cell's values scatter about the glass's.", "atoms_in_the_cell": {"B": 55, "N": 21, "Si": 24}, "structure": {"method": "A learned potential's quench, last relaxed in r²SCAN+rVV10 by our DFT code.", "cubic_cell_side_angstrom": 10.199, "positions_angstrom": {"B": [[1.79, 9.86, 5.73], [6.28, 7.85, 4.57], [5.99, 0.45, 1.94], [7.11, 6.69, 3.06], [9.69, 1.47, 7.78], [2.21, 3.82, 9.85], [6.04, 4.28, 3.03], [0.51, 3.96, 7.19], [4.54, 0.35, 10.08], [1.83, 4.14, 2.44], [0.43, 3.3, 9.63], [8.0, 4.25, 8.19], [2.06, 0.04, 8.39], [10.08, 2.53, 6.56], [0.54, 5.13, 1.68], [0.87, 10.14, 4.28], [3.35, 1.48, 4.15], [1.74, 9.65, 2.89], [1.96, 1.26, 5.09], [1.29, 0.46, 9.85], [0.14, 3.51, 2.32], [9.66, 6.09, 2.61], [2.23, 8.94, 4.31], [1.53, 2.37, 2.05], [7.39, 6.42, 8.58], [9.64, 4.05, 0.71], [2.19, 5.07, 0.99], [6.06, 8.34, 9.62], [6.43, 1.7, 3.06], [9.94, 9.66, 10.16], [1.65, 2.2, 0.23], [6.25, 1.23, 4.74], [0.02, 2.4, 0.95], [2.85, 3.28, 1.23], [6.47, 8.99, 2.0], [8.92, 8.35, 6.1], [8.33, 4.71, 10.02], [4.42, 9.96, 2.22], [1.37, 9.3, 7.26], [7.74, 0.92, 4.06], [6.79, 3.52, 9.25], [0.78, 4.96, 10.16], [7.65, 0.56, 2.42], [3.0, 6.57, 0.64], [9.49, 3.71, 3.76], [4.16, 4.99, 7.04], [3.06, 6.08, 7.59], [3.35, 10.08, 3.45], [9.54, 3.23, 8.18], [5.26, 6.12, 1.54], [1.96, 1.14, 3.17], [3.36, 0.15, 5.26], [0.73, 7.37, 9.91], [0.28, 0.13, 8.49], [5.9, 5.4, 5.18]], "N": [[5.42, 3.78, 9.79], [7.95, 6.07, 9.89], [6.48, 8.1, 3.16], [5.66, 4.21, 4.42], [8.46, 6.79, 2.33], [6.86, 8.38, 0.65], [2.21, 7.81, 0.01], [6.18, 5.6, 2.38], [7.87, 5.61, 7.48], [6.38, 7.44, 8.48], [6.11, 3.02, 2.35], [9.83, 8.19, 0.16], [0.53, 6.1, 9.31], [6.9, 6.43, 4.68], [4.37, 6.73, 0.81], [3.7, 7.41, 7.67], [3.74, 9.96, 0.98], [5.64, 1.18, 0.58], [5.67, 8.41, 5.73], [5.29, 5.71, 6.41], [5.01, 9.36, 9.17]], "Si": [[1.87, 7.01, 4.77], [3.91, 2.93, 6.96], [7.79, 2.41, 7.36], [1.84, 3.05, 5.96], [8.33, 7.4, 0.72], [3.98, 4.33, 8.92], [8.68, 2.48, 5.08], [0.57, 7.67, 6.54], [5.32, 7.31, 7.06], [3.24, 1.51, 8.82], [9.17, 9.79, 4.7], [4.97, 2.83, 1.03], [1.99, 4.73, 4.35], [1.08, 5.79, 7.72], [8.3, 6.45, 5.98], [8.93, 0.87, 0.93], [5.29, 10.14, 5.94], [6.4, 0.14, 8.05], [3.2, 8.62, 8.75], [8.7, 9.71, 7.59], [9.88, 5.5, 4.55], [4.89, 2.65, 4.82], [7.13, 1.57, 9.81], [2.09, 9.41, 1.0]]}}, "density": {"method": "It's an input.", "g_per_cm3": 2.45}, "pressure": {"method": "The static pressure at that density, in r²SCAN+rVV10 by our DFT code.", "known_error": "It was within 1.5 GPa of VASP's in 19 films. It depends on the quench, and isn't a prediction of a deposited film's stress.", "gpa": -1.3}, "thermal_conductivity": {"method": "Calculated by the harmonic theory of Allen and Feldman, in r²SCAN+rVV10 without spin, by our plane-wave PAW DFT code. That relaxed the cell's atoms again at its volume, to 0.003 eV/Å, and found its force constants by perturbation theory, at 500 eV and the k-point (¼, ¼, ¼). They were interpolated to 4×4×4 wavevectors, with the long-ranged forces of the Born charges. A mode's diffusivity sums its couplings to the others by the heat flux, and we gave that sum's delta function a Gaussian's standard deviation of 1.9 meV, which is four spacings of the lower half of the modes. The modes have Bose–Einstein statistics, and the structure is frozen at every temperature. Anharmonicity, the long free paths of sound waves, any electrons' heat and a film's interfaces are left out.", "known_error": "It failed its check, and can read far too low. For 17 films of silicon nitride, silicon and carbon at room temperature, it gave a median 0.7 of the measured value, and 0.4 to 1.0 for eight in ten. It told them apart no better than one constant does. Hydrogenated silicon came out at a third of the measured value, and a bulk diamond-like carbon at under a tenth. Three carbon films read 0.8 to 1.5 at room temperature, and 0.4 to 0.9 at 100 K.", "cautions": ["Some of these results are doubtful; see the notes after them."], "at_300_k_w_per_m_k": 1.01, "along_x_y_and_z_at_300_k_w_per_m_k": [0.882, 1.12, 1.04], "by_temperature_w_per_m_k": {"100 K": 0.418, "150 K": 0.646, "200 K": 0.812, "250 K": 0.929, "300 K": 1.01, "400 K": 1.12, "500 K": 1.18, "600 K": 1.22}, "notes_on_the_results": {"cautions": ["In this cell, halving or doubling the Gaussian changes the value at 100 K by 15%."]}}, "dielectric_response": {"method": "Perturbation theory in r²SCAN+rVV10 by our DFT code, on a shifted 2×2×2 mesh, with the ions' part from the harmonic modes at Γ. One soft mode can dominate that part in a cell.", "known_error": "These weren't checked against measurements, and defect levels in a quenched cell's gap can inflate them. In 16 cells the electronic constant was a median 7% above that of a method in VASP, and the static one 11%.", "electronic_dielectric_constant": 13.6, "static_dielectric_constant": 19.1, "mean_born_charges_e": {"B": 0.37, "N": -2.98, "Si": 1.75}}, "notes_on_the_results": {"caution": ["Some or all of this glass's cells have partly unmixed, into domains about as wide as a cell. So the values can depend on the cell's size, and needn't be a uniform glass's."]}, "run_times": ["r²SCAN+rVV10 relaxation, perturbation theory with a field and Allen–Feldman sums in our DFT code (100 atoms): 605 s on 16 vCPUs (AMD EPYC)."]}